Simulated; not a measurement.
{"defect": "a vacancy of Ge", "place": "8.0 Å into the Ge from interface 1, the (001) interface of Ge under Si", "stack": "Ge on Si(001)", "series": ["the vacancy at site 70 in a stack of Si₀.₇₅Ge₀.₂₅ on Si(001), and in stacks of the same bonding, by the alloy's share of Ge", "the Ge vacancy in a stack of Ge on Si(001), by its depth at interface 1, the (001) interface of Ge under Si"], "model": "The clean cell has 240 atoms and is 12.2 × 12.2 Å in the plane. It repeats 17 Å of Ge and 16 Å of Si, with no vacuum. The cell is a coherent (001) superlattice of 17 Å of Ge and 16 Å of Si, with Si's r²SCAN lattice constant in the plane (a = 5.444 Å). The Ge is compressed by 4.1%. It was built from the ideal lattices, and r²SCAN relaxed its atoms and its period.", "method": "Plane-wave PAW DFT in our DFT code, with waves that fade out about a cutoff of 510 eV and end at 561, the one k-point (¼, ¼, ¼) and 0.01 eV of Gaussian smearing. The meta-GGA r²SCAN and the screened hybrid HSE06 each relaxed all the atoms, at a fixed lattice. The learned potential PET-MAD, which knows no charge, relaxed 62 starts near this site and proposed 16 forms. Rough neutral single points, and then the relaxed states' orbitals, suggested which charges could be stable with the Fermi level between about -0.2 and 1.1 eV on HSE06's scale below. No charge past ±4 was tried, nor past ±2 in a cell that differs from the clean one only by an O atom or an added H. r²SCAN relaxed the likeliest forms, and some that were built by rule, with the charge 0, −1, −2, −3 or −4. In each charge that it held, it also relaxed any new form among the lowest two that another learned potential found from those forms and 32 or more distortions. That search had two rounds, whose starts and forms are counted together, repeats included. The second had more and other distortions, and handed up to twice as many forms to r²SCAN. HSE06 relaxed the lowest of them and further starts, with the charge 0, −1 or −2. Each charge's lowest state was then solved again, in every functional, with a free spin and a search for lower electronic states. A charge counts only if it stays at the defect. Its periodic images are removed by this study's own solution of Komsa and Pasquarello's model, with a Gaussian charge and a fitted dipole between layers of calculated permittivity, lined up at the far atoms. As a check, HSE06 relaxed each state again in a cell of twice the area, without that search. A layer's band edges are calculated apart, in the same functional on a k-mesh, and lined up by the potential at its inner atoms. They are the bulk material's, and lack a thin layer's confinement, though a monolayer's are those of the lone sheet. A crystal's have r²SCAN's shift from spin–orbit coupling, which nothing else has, and a glass's lie in the tails of its bands. No energy has vibrations or temperature.", "known_errors": "Against 10 measured levels of dangling bonds at Si and SiC under SiO₂, HSE06 was 0.58 eV off on average (28% of the gap). That failed our check, as it did no better between like cases than predicting no change. On Si its +1/0 levels were on average 0.31 eV too low (28%), and its 0/−1 levels 0.13 eV too high (12%). On SiC those of a C adatom over a second-layer C, which may not be the measured centre, were 2.01 eV too high (62%). Against 46 measured levels of main-group defects in bulk crystals, placed in the middle of such stacks' channels, HSE06 gave a value for 43, and was 0.13 eV off on average (7% of the gap). That missed our marks, but beat predicting no change between like cases. Against 24 measured levels of transition metals placed likewise, HSE06 was 0.18 eV off on average (13% of the gap). That passed our check. Against 7 measured valence offsets of heterojunctions, HSE06 was 0.12 eV off on average (23% of their size). That missed our marks, but beat predicting no change between like cases. HSE06's isotropic hyperfine couplings were a median of 22% from 9 measured ones. That missed our marks, but beat predicting no change between like cases. This stack's HSE06 barrier for holes from Ge into Si, as a mean over its interfaces, is 0.19 eV (24%) over the median of 2 laboratories' measurements. A 4×4 k-mesh moved r²SCAN's formation energies of seven defects by up to 0.03 eV (about 1%) in a stack on Si that is 12 Å wide, and a Si vacancy's by 0.18 eV (about 5%) in one of 11 Å. The search for forms had one round unless the method says two, and it can miss a lower one, above all in a glass. After one round, a harder search put some charge over 0.1 eV lower in r²SCAN in 18 of 70 random defects, by 0.55 eV on average (19% of those formation energies) and up to 1.3. After two, a third round did so in 8 of 50 others, by 0.47 eV on average (23% of those formation energies) and up to 1.0. A state with fewer than two unpaired electrons had our DFT code's light search for lower electronic states, and its standard one lowered none of 180 such states. In 139 defects, VASP's r²SCAN levels on the same structures differed by 0.02 eV on average (0.8% of the first layer's HSE06 gap).", "notes": ["In HSE06 the conduction band of Si reaches into the gap of Ge, to 0.16 eV, so a level or a Fermi level over that lies in that band."], "conventions": "Edges, levels and orbitals count from each functional's own valence edge of Ge, where that layer comes nearest to the defect. A formation energy has the Fermi level there, and exchanges atoms with Ge. A solid element has its r²SCAN structure, a dense k-mesh, and no spin unless it's Cr, Mn, Fe, Co or Ni. Atoms keep their numbers in the clean stack. The near atoms' places count from the defect's centre, with z across the layers. Each is at its periodic image nearest that, so a bond may cross the cell's edge. An IAO charge is an atom's charge in our DFT code's intrinsic atomic orbitals. A distortion includes any shift of whole layers against each other, which so small a cell can exaggerate.", "the_site_in_the_clean_stack_in_HSE06": {"atoms": [{"atom": "Ge70", "bonds_angstrom": ["Ge 2.417", "Ge 2.417", "Ge 2.418", "Ge 2.418"], "bond_angles_degrees": [105.5, 105.6, 111.5, 111.5, 111.5, 111.5], "iao_charge": 0.0}], "distances_between_its_neighbours_angstrom": [3.85, 3.85, 3.99, 3.99, 4.0, 4.0]}, "band_edges_eV": {"HSE06": {"Ge": {"valence": 0.0, "conduction": 0.45}, "Si": {"valence": -0.96, "conduction": 0.16}}, "HISS": {"Ge": {"valence": 0.0, "conduction": 0.66}, "Si": {"valence": -1.03, "conduction": 0.38}}, "TASK": {"Ge": {"valence": 0.0, "conduction": 0.56}, "Si": {"valence": -0.94, "conduction": 0.07}}, "r²SCAN": {"Ge": {"valence": 0.0, "conduction": 0.18}, "Si": {"valence": -0.9, "conduction": -0.15}}, "G₀W₀ from HSE06, in the bulk crystal, on HSE06's scale, with no like correction to the defect's levels": {"known_error": "G₀W₀'s edges aren't shown to be better than the hybrids'.", "Ge": {"valence": -0.54, "conduction": 0.08}, "Si": {"valence": -1.51, "conduction": -0.11}}}, "lowest held charges as the Fermi level rises through the gap of Ge": {"HSE06": ["0", "−1", "−2"], "HISS": ["0", "−1", "−2"], "TASK": ["−1", "−2"], "r²SCAN": ["−1", "−2"]}, "charge_transition_levels": [{"charges": "0/−1", "eV": {"HSE06": 0.08, "HISS": 0.22, "TASK": -0.02, "r²SCAN": -0.12}, "against Ge": {"in the gap": ["HSE06", "HISS"], "under the valence edge": ["TASK", "r²SCAN"]}, "in_HSE06": {"both_charges_can_be_the_lowest": true, "mass_weighted_distortion_angstrom_root_u": 3.0, "from the edges of Ge, eV": {"over_valence": 0.08, "under_conduction": 0.37}, "from the edges of Si, eV": {"over_valence": 1.04, "under_conduction": 0.09}, "at the fixed atoms of charge 0": {"vertical_level_eV": 0.18, "relaxation_energy_eV": 0.11}, "at the fixed atoms of charge −1": {"vertical_level_eV": -0.02, "relaxation_energy_eV": 0.1}, "eV in a cell of twice the area": 0.13}}, {"charges": "−1/−2", "eV": {"HSE06": 0.27, "HISS": 0.49, "TASK": 0.24, "r²SCAN": 0.06}, "against Ge": {"in the gap": ["HSE06", "HISS", "TASK", "r²SCAN"]}, "in_HSE06": {"both_charges_can_be_the_lowest": true, "mass_weighted_distortion_angstrom_root_u": 3.3, "from the edges of Ge, eV": {"over_valence": 0.27, "under_conduction": 0.17}, "from the edges of Si, eV": {"over_valence": 1.24, "under_conduction": -0.11}, "at the fixed atoms of charge −2": {"vertical_level_eV": 0.15, "relaxation_energy_eV": 0.12}, "eV in a cell of twice the area": 0.32}}], "U = E(q+1) + E(q−1) − 2E(q), in eV, by q": {"−1": {"HSE06": 0.2, "HISS": 0.27, "TASK": 0.26, "r²SCAN": 0.18}}, "charge_states": [{"charge": "0", "formation_energy_eV": {"HSE06": 1.68, "HISS": 2.45, "r²SCAN": 1.58}, "in_HSE06": {"net_spin_moment_mu_B": 0, "atoms": [{"atom": "Ge60", "bonds_angstrom": {"Ge50": 2.442, "Ge45": 2.447, "Ge65": 2.561}, "bond_angles_degrees": [99.4, 100.5, 100.6], "iao_charge": -0.03, "iao_charge_in_the_clean_stack": 0.0}, {"atom": "Ge53", "bonds_angstrom": {"Ge46": 2.442, "Ge42": 2.447, "Ge63": 2.561}, "bond_angles_degrees": [99.4, 100.5, 100.6], "iao_charge": -0.03, "iao_charge_in_the_clean_stack": 0.0}, {"atom": "Ge72", "bonds_angstrom": {"Ge82": 2.445, "Ge90": 2.447, "Ge62": 2.564, "Ge76": 2.803}, "bond_angles_degrees": [99.3, 100.4, 100.9, 101.5, 101.6, 146.0], "iao_charge": -0.02, "iao_charge_in_the_clean_stack": 0.0}, {"atom": "Ge76", "bonds_angstrom": {"Ge85": 2.445, "Ge86": 2.447, "Ge61": 2.565, "Ge72": 2.803}, "bond_angles_degrees": [99.4, 100.5, 101.0, 101.5, 101.7, 145.8], "iao_charge": -0.02, "iao_charge_in_the_clean_stack": 0.0}], "distances_across_the_defect_angstrom": {"Ge72–Ge76": 2.8, "Ge60–Ge53": 2.82, "Ge60–Ge72": 3.53, "Ge53–Ge76": 3.53, "Ge53–Ge72": 3.53, "Ge60–Ge76": 3.53}, "new_bonds_angstrom": {"Ge72–Ge76": 2.8}, "largest_move_of_a_host_atom_angstrom": {"within 5 Å": 0.52, "beyond": 0.2}, "localised_orbitals": [{"eV": 0.2, "spin": "both", "filling": 0.0, "share_on_the_near_atoms": 0.52, "largest_shares": {"Ge72": 0.12, "Ge76": 0.12, "Ge62": 0.06, "Ge61": 0.06}}, {"eV": 0.24, "spin": "both", "filling": 0.0, "share_on_the_near_atoms": 0.5, "largest_shares": {"Ge60": 0.12, "Ge53": 0.12, "Ge63": 0.06, "Ge65": 0.06}}], "included_correction_for_periodic_images_eV": 0.0, "near_atoms_angstrom": {"Ge53": [1.33, 0.46, -1.45], "Ge60": [-1.33, -0.46, -1.45], "Ge72": [0.45, -1.32, 1.47], "Ge76": [-0.45, 1.33, 1.47], "Ge62": [1.16, -3.33, 0.03], "Ge61": [-1.16, 3.33, 0.03], "Ge63": [3.34, 1.17, -0.03], "Ge65": [-3.34, -1.17, -0.03], "Ge42": [2.4, -1.17, -2.93], "Ge45": [-2.4, 1.17, -2.93], "Ge50": [-1.19, -2.39, -2.93], "Ge46": [1.19, 2.4, -2.93], "Ge82": [2.39, -1.18, 2.94], "Ge85": [-2.4, 1.19, 2.94], "Ge90": [-1.18, -2.4, 2.95], "Ge86": [1.18, 2.4, 2.95], "Ge52": [-0.57, -4.21, -1.45]}}, "change of HSE06's formation energy in a cell of twice the area, eV": -0.01}, {"charge": "−1", "formation_energy_eV": {"HSE06": 1.76, "HISS": 2.68, "r²SCAN": 1.46}, "in_HSE06": {"net_spin_moment_mu_B": 1, "atoms": [{"atom": "Ge60", "bonds_angstrom": {"Ge50": 2.449, "Ge45": 2.452, "Ge65": 2.561, "Ge53": 2.785}, "bond_angles_degrees": [99.5, 99.8, 100.5, 101.5, 101.7, 146.5], "iao_charge": 0.0, "iao_charge_in_the_clean_stack": 0.0}, {"atom": "Ge53", "bonds_angstrom": {"Ge46": 2.449, "Ge42": 2.452, "Ge63": 2.561, "Ge60": 2.785}, "bond_angles_degrees": [99.5, 99.7, 100.5, 101.5, 101.7, 146.5], "iao_charge": 0.0, "iao_charge_in_the_clean_stack": 0.0}, {"atom": "Ge72", "bonds_angstrom": {"Ge82": 2.454, "Ge90": 2.457, "Ge62": 2.526}, "bond_angles_degrees": [97.0, 99.0, 100.3], "iao_charge": -0.09, "iao_charge_in_the_clean_stack": 0.0}, {"atom": "Ge76", "bonds_angstrom": {"Ge85": 2.454, "Ge86": 2.457, "Ge61": 2.526}, "bond_angles_degrees": [97.0, 99.0, 100.3], "iao_charge": -0.09, "iao_charge_in_the_clean_stack": 0.0}], "distances_across_the_defect_angstrom": {"Ge60–Ge53": 2.78, "Ge72–Ge76": 2.92, "Ge60–Ge76": 3.43, "Ge53–Ge72": 3.43, "Ge53–Ge76": 3.44, "Ge60–Ge72": 3.44}, "new_bonds_angstrom": {"Ge53–Ge60": 2.78}, "largest_move_of_a_host_atom_angstrom": {"within 5 Å": 0.53, "beyond": 0.2}, "hirshfeld_spins": {"Ge72": 0.15, "Ge76": 0.15, "Ge61": 0.07, "Ge62": 0.07}, "hyperfine_couplings_MHz": [{"atom": "Ge76", "isotope": "Ge-73", "isotropic": -217.3, "principal_values": [-228.1, -213.2, -210.7]}, {"atom": "Ge72", "isotope": "Ge-73", "isotropic": -217.1, "principal_values": [-227.9, -213.0, -210.5]}, {"atom": "Ge61", "isotope": "Ge-73", "isotropic": -48.7, "principal_values": [-56.1, -45.4, -44.6]}, {"atom": "Ge62", "isotope": "Ge-73", "isotropic": -48.7, "principal_values": [-56.1, -45.4, -44.6]}], "localised_orbitals": [{"eV": -0.03, "spin": "up", "filling": 1.0, "share_on_the_near_atoms": 0.5, "largest_shares": {"Ge72": 0.12, "Ge76": 0.12, "Ge61": 0.06, "Ge62": 0.06}}, {"eV": 0.42, "spin": "down", "filling": 0.0, "share_on_the_near_atoms": 0.52, "largest_shares": {"Ge76": 0.1, "Ge72": 0.1, "Ge62": 0.05, "Ge61": 0.05}}, {"eV": 0.43, "spin": "up", "filling": 0.0, "share_on_the_near_atoms": 0.42, "largest_shares": {"Ge53": 0.1, "Ge60": 0.1, "Ge63": 0.05, "Ge65": 0.05}}, {"eV": 0.44, "spin": "down", "filling": 0.0, "share_on_the_near_atoms": 0.42, "largest_shares": {"Ge53": 0.08, "Ge60": 0.08, "Ge63": 0.04, "Ge65": 0.04}}], "included_correction_for_periodic_images_eV": 0.02, "near_atoms_angstrom": {"Ge53": [1.32, 0.44, -1.42], "Ge76": [-0.47, 1.38, 1.35], "Ge60": [-1.32, -0.44, -1.42], "Ge72": [0.47, -1.38, 1.35], "Ge63": [3.34, 1.14, -0.01], "Ge65": [-3.34, -1.14, -0.01], "Ge61": [-1.2, 3.43, 0.06], "Ge62": [1.2, -3.43, 0.06], "Ge86": [1.13, 2.4, 2.92], "Ge90": [-1.13, -2.4, 2.92], "Ge50": [-1.18, -2.39, -2.91], "Ge46": [1.18, 2.39, -2.91], "Ge85": [-2.36, 1.23, 2.91], "Ge82": [2.36, -1.23, 2.92], "Ge42": [2.39, -1.18, -2.91], "Ge45": [-2.39, 1.18, -2.91], "Ge52": [-0.55, -4.22, -1.45]}}, "change of HSE06's formation energy in a cell of twice the area, eV": 0.04}, {"charge": "−2", "formation_energy_eV": {"HSE06": 2.03, "HISS": 3.17, "r²SCAN": 1.52}, "in_HSE06": {"net_spin_moment_mu_B": 0, "atoms": [{"atom": "Ge60", "bonds_angstrom": {"Ge45": 2.459, "Ge50": 2.462, "Ge65": 2.557, "Ge53": 2.752}, "bond_angles_degrees": [99.0, 99.3, 99.8, 100.9, 102.4, 147.3], "iao_charge": 0.02, "iao_charge_in_the_clean_stack": 0.0}, {"atom": "Ge53", "bonds_angstrom": {"Ge42": 2.459, "Ge46": 2.462, "Ge63": 2.558, "Ge60": 2.752}, "bond_angles_degrees": [99.0, 99.3, 99.8, 100.9, 102.4, 147.3], "iao_charge": 0.02, "iao_charge_in_the_clean_stack": 0.0}, {"atom": "Ge72", "bonds_angstrom": {"Ge82": 2.469, "Ge90": 2.479, "Ge62": 2.49}, "bond_angles_degrees": [92.3, 97.9, 99.2], "iao_charge": -0.16, "iao_charge_in_the_clean_stack": 0.0}, {"atom": "Ge76", "bonds_angstrom": {"Ge85": 2.468, "Ge86": 2.478, "Ge61": 2.49}, "bond_angles_degrees": [92.4, 97.9, 99.2], "iao_charge": -0.16, "iao_charge_in_the_clean_stack": 0.0}], "distances_across_the_defect_angstrom": {"Ge60–Ge53": 2.75, "Ge72–Ge76": 3.01, "Ge53–Ge72": 3.28, "Ge60–Ge76": 3.29, "Ge60–Ge72": 3.32, "Ge53–Ge76": 3.32}, "new_bonds_angstrom": {"Ge53–Ge60": 2.75}, "largest_move_of_a_host_atom_angstrom": {"within 5 Å": 0.56, "beyond": 0.2}, "localised_orbitals": [{"eV": 0.16, "spin": "both", "filling": 1.0, "share_on_the_near_atoms": 0.51, "largest_shares": {"Ge76": 0.11, "Ge72": 0.11, "Ge62": 0.06, "Ge61": 0.06}}], "included_correction_for_periodic_images_eV": 0.1, "near_atoms_angstrom": {"Ge72": [0.5, -1.42, 1.22], "Ge76": [-0.5, 1.42, 1.22], "Ge53": [1.31, 0.42, -1.37], "Ge60": [-1.31, -0.42, -1.37], "Ge63": [3.35, 1.11, 0.01], "Ge65": [-3.35, -1.11, 0.01], "Ge61": [-1.23, 3.52, 0.1], "Ge62": [1.23, -3.52, 0.1], "Ge86": [1.07, 2.39, 2.88], "Ge90": [-1.07, -2.39, 2.88], "Ge46": [1.17, 2.37, -2.88], "Ge50": [-1.17, -2.37, -2.88], "Ge82": [2.32, -1.27, 2.88], "Ge85": [-2.32, 1.27, 2.88], "Ge45": [-2.39, 1.19, -2.88], "Ge42": [2.39, -1.19, -2.88], "Ge52": [-0.53, -4.22, -1.44]}}, "change of HSE06's formation energy in a cell of twice the area, eV": 0.08}], "charges_tried_and_not_held": {"r²SCAN": {"−3": "an electron lay in the stack's own empty states, wholly or in part", "−4": "an electron lay in the stack's own empty states, wholly or in part"}}, "agreement_of_the_functionals": {"formation_energies_of_one_sign": "3 of 3"}, "levels_in_a_second_code_eV": {"about": "Single points in VASP 6.6.1, at 600 eV in r²SCAN and 450 eV in HSE06, on the same structures, in the lowest of the spins tried and with no test of where the charge lies, with the same correction, and lined up with our DFT code's band edges by the middle of the clean cell's gap.", "r²SCAN": {"0/−1": -0.11, "−1/−2": 0.06}}, "run_times": ["r²SCAN relaxation in our DFT code, 11 runs (239 to 240 atoms): 79 to 863 s each on 16 vCPUs (AMD EPYC, Intel Xeon).", "search of the defect's forms with the learned potential PET-MAD, 2 runs (239 atoms): 150 to 283 s each on 16 vCPUs (AMD EPYC).", "r²SCAN single point with a search for lower states in our DFT code, 4 runs (239 to 240 atoms): 116 to 328 s each on 32 vCPUs (AMD EPYC).", "r²SCAN rough single points on the proposed forms in our DFT code, 4 runs (239 atoms): 169 to 293 s each on 16 vCPUs (AMD EPYC, AMD EPYC 9755).", "r²SCAN relaxation in our DFT code, 8 runs (239 atoms): 129 to 449 s each on 32 vCPUs (AMD EPYC, Intel Xeon).", "relaxations with a learned potential, and not DFT, 6 runs (239 atoms): 5 to 10 s each on one shared H100.", "HSE06 relaxation in our DFT code (240 atoms): 18 s on one H200.", "HSE06 single point with a search for lower states in our DFT code (240 atoms): 51 s on one H200.", "HSE06 relaxation in our DFT code, 3 runs (239 atoms): 262 to 685 s each on 32 vCPUs (AMD EPYC).", "HSE06 single point with a search for lower states in our DFT code, 6 runs (239 atoms): 51 to 73 s each on one H100.", "HISS single point with a search for lower states in our DFT code, 3 runs (239 atoms): 65 to 69 s each on one H100.", "HISS single point with a search for lower states in our DFT code (240 atoms): 83 s on one H200.", "TASK single point with a search for lower states in our DFT code, 3 runs (239 atoms): 14 to 17 s each on one H100.", "TASK single point with a search for lower states in our DFT code (240 atoms): 118 s on 32 vCPUs (AMD EPYC).", "HSE06 relaxation in our DFT code, 4 runs (479 to 480 atoms): 47 to 135 s each on one H100."]}